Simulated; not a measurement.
{"formula": "La(HCO2)3", "space_group": "R3m", "property": "effective masses", "method": {"name": "r²SCAN without spin–orbit coupling or phonons, as the bare bands' conductivity masses, averaged over each edge's carriers at 300 K", "program": "The DFT code and BoltzTraP2 26.3.1", "known_error": "In our tests against HSE06 with spin–orbit coupling, r²SCAN's mean masses were 8% off for the electrons of 12 semiconductors and 13% off for the holes of nine, which were mostly too light."}, "notes": ["A carrier's mass is the harmonic mean over directions.", "The distance to the next band is the least at one k-point, among the states within 0.1 eV of the edge.", "Values are capped at 50 mₑ. A heavier mass is only rough, and the interpolation's noise can make it far too light.", "Coordinates of k are in the reciprocal axes of the conventional cell.", "The remaining notes are on the crystal's structure and ground state.", "The gap in r²SCAN is typically 20 to 30% too narrow, by our tests."], "values": {"electron_mass_mₑ": 2.6, "electron_masses_by_direction_mₑ": {"in the ab plane": 2.5, "along c": 2.6}, "electron_density_of_states_mass_mₑ": 3.6, "effective_density_of_conduction_states_at_300_K_per_cm3": 1.7e+20, "conduction_bottom_at": "zone-boundary point k = (0, 1, 0.5)", "distance_to_the_next_conduction_band_eV": 0.0, "hole_mass_mₑ": 2.6, "hole_masses_by_direction_mₑ": {"in the ab plane": "over 50", "along c": 0.9}, "hole_density_of_states_mass_mₑ": 16, "effective_density_of_valence_states_at_300_K_per_cm3": 1.6e+21, "valence_top_at": "near k = (0, 0, 0.51)", "distance_to_the_next_valence_band_eV": 0.0}, "structure": {"cell": {"a": 10.729, "c": 4.171}, "sites": [["La", "3a", 0, 0, 0], ["H", "9b", 0.1616, 0.8384, 0.4569], ["C", "9b", 0.1805, 0.8195, 0.2071], ["O", "9b", 0.135, 0.865, 0.9861], ["O", "9b", 0.248, 0.752, 0.1638]], "relaxed_in": "r²SCAN", "starting_structure": "a calculated one from the Materials Project"}, "ground_state": {"method": "r²SCAN", "program": "dft", "energy_above_hull_meV_per_atom": 123, "magnetic_order": "none"}, "notes_on_the_results": {"notes": ["Two bands meet at the conduction bottom.", "Holes, whose edge lies at a point near k = (0, 0, 0.51): 79 mₑ in the ab plane and 0.90 along c, with a harmonic mean of 2.65. Their density-of-states mass, with all bands and valleys, is 15.7 mₑ. Two bands meet at the edge."]}, "run_times": {"this_property": ["r²SCAN single point with band energies (13 atoms, 112 k-points, bands at 60 k-points): 11 s on 4 vCPUs (AMD EPYC).", "r²SCAN single point with band energies, 4 runs (13 atoms, 112 k-points): from 11 s (bands at 156 k-points) to 14 s (bands at 320 k-points) on 16 vCPUs (AMD EPYC), summing to 48 s.", "BoltzTraP2, band interpolation and Boltzmann transport (13 atoms, 7 bands, 425 irreducible k-points): 8 s on 4 vCPUs (AMD EPYC).", "Together these used 14 vCPU-minutes."]}}